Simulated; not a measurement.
{"formula": "BaCu2O4", "space_group": "I4_1/a", "property": "infrared spectrum", "method": {"name": "r²SCAN, from the harmonic vibrations at Γ and the Born charges", "program": "dft", "known_error": "In our tests of r²SCAN on 200 measured infrared and Raman lines of 41 crystals, half of the frequencies were within 1.6% and nine in ten within 7%, soft ones worst, but no intensity was compared with a measurement."}, "notes": ["By symmetry, the optical modes are 3Ag + 4Bg + 4Eg, seen in Raman spectra alone; 6Au + 6Eu, seen in infrared spectra alone; and 6Bu, seen in neither.", "Only a few kinds of bond are examined in naming a mode's motion, so it may also stretch others.", "The lines are at their harmonic, transverse frequencies. Stability away from Γ wasn't calculated. Intensities are areas, averaged over directions and for a mole of the formula as it's written. A relative one has the largest as 100, and is null where symmetry forbids the line. Brackets give the direction of the field that is absorbed. Only the main shares of the kinetic energy are given.", "The remaining notes are on the crystal's structure and ground state.", "In our tests on oxides and fluorides of Cu or Ag that is beyond divalent, the gap in r²SCAN was typically 45 to 65% narrower than HSE06's, which may itself be too wide."], "caution": "The crystal's structure or ground state is in some doubt; see the notes after the results.", "values": {"infrared_active_lines": 12, "strongest_line_cm-1": 628, "its_intensity_km_per_mol": 919, "total_intensity_km_per_mol": 2714, "highest_polar_longitudinal_frequency_cm-1": 676, "lines": [{"frequency_cm-1": 111, "symmetry": "Au (∥ c)", "relative_intensity": 9, "raman_active": false, "kinetic_energy": "Ba 45%, Cu 41%"}, {"frequency_cm-1": 116, "symmetry": "Eg", "relative_intensity": null, "raman_active": true, "kinetic_energy": "Ba 98%"}, {"frequency_cm-1": 119, "symmetry": "Bg", "relative_intensity": null, "raman_active": true, "kinetic_energy": "Ba 99%"}, {"frequency_cm-1": 126, "symmetry": "Eu (⊥ c)", "relative_intensity": 15, "raman_active": false, "kinetic_energy": "Ba 56%, Cu 35%"}, {"frequency_cm-1": 149, "symmetry": "Bu", "relative_intensity": null, "raman_active": false, "kinetic_energy": "Cu 63%, O 37%"}, {"frequency_cm-1": 169, "symmetry": "Au (∥ c)", "relative_intensity": 0, "raman_active": false, "kinetic_energy": "Cu 79%"}, {"frequency_cm-1": 182, "symmetry": "Ag", "relative_intensity": null, "raman_active": true, "kinetic_energy": "O 100%"}, {"frequency_cm-1": 184, "symmetry": "Bu", "relative_intensity": null, "raman_active": false, "kinetic_energy": "Cu 90%"}, {"frequency_cm-1": 188, "symmetry": "Au (∥ c)", "relative_intensity": 0, "raman_active": false, "kinetic_energy": "Cu 60%, O 39%"}, {"frequency_cm-1": 200, "symmetry": "Eu (⊥ c)", "relative_intensity": 0, "raman_active": false, "kinetic_energy": "Cu 87%"}, {"frequency_cm-1": 239, "symmetry": "Eg", "relative_intensity": null, "raman_active": true, "kinetic_energy": "O 98%"}, {"frequency_cm-1": 271, "symmetry": "Eu (⊥ c)", "relative_intensity": 12, "raman_active": false, "kinetic_energy": "Cu 52%, O 45%"}, {"frequency_cm-1": 284, "symmetry": "Bg", "relative_intensity": null, "raman_active": true, "kinetic_energy": "O 100%"}, {"frequency_cm-1": 328, "symmetry": "Eu (⊥ c)", "relative_intensity": 8, "raman_active": false, "kinetic_energy": "O 64%, Cu 36%"}, {"frequency_cm-1": 334, "symmetry": "Bu", "relative_intensity": null, "raman_active": false, "kinetic_energy": "O 65%, Cu 35%"}, {"frequency_cm-1": 359, "symmetry": "Au (∥ c)", "relative_intensity": 15, "raman_active": false, "kinetic_energy": "O 77%, Cu 22%"}, {"frequency_cm-1": 380, "symmetry": "Bu", "relative_intensity": null, "raman_active": false, "kinetic_energy": "Cu 84%, O 16%"}, {"frequency_cm-1": 419, "symmetry": "Bg", "relative_intensity": null, "raman_active": true, "kinetic_energy": "O 99%"}, {"frequency_cm-1": 441, "symmetry": "Eg", "relative_intensity": null, "raman_active": true, "kinetic_energy": "O 100%"}, {"frequency_cm-1": 498, "symmetry": "Ag", "relative_intensity": null, "raman_active": true, "kinetic_energy": "O 100%"}, {"frequency_cm-1": 538, "symmetry": "Bu", "relative_intensity": null, "raman_active": false, "kinetic_energy": "O 87%", "motion": "stretches Cu–O"}, {"frequency_cm-1": 552, "symmetry": "Eu (⊥ c)", "relative_intensity": 49, "raman_active": false, "kinetic_energy": "O 72%, Cu 28%", "motion": "stretches Cu–O"}, {"frequency_cm-1": 559, "symmetry": "Ag", "relative_intensity": null, "raman_active": true, "kinetic_energy": "O 100%", "motion": "stretches Cu–O"}, {"frequency_cm-1": 577, "symmetry": "Au (∥ c)", "relative_intensity": 7, "raman_active": false, "kinetic_energy": "O 66%, Cu 34%", "motion": "stretches Cu–O"}, {"frequency_cm-1": 597, "symmetry": "Eg", "relative_intensity": null, "raman_active": true, "kinetic_energy": "O 100%", "motion": "stretches Cu–O"}, {"frequency_cm-1": 628, "symmetry": "Au (∥ c)", "relative_intensity": 100, "raman_active": false, "kinetic_energy": "O 75%, Cu 25%", "motion": "stretches Cu–O"}, {"frequency_cm-1": 640, "symmetry": "Bg", "relative_intensity": null, "raman_active": true, "kinetic_energy": "O 100%", "motion": "stretches Cu–O"}, {"frequency_cm-1": 649, "symmetry": "Eu (⊥ c)", "relative_intensity": 80, "raman_active": false, "kinetic_energy": "O 77%, Cu 23%", "motion": "stretches Cu–O"}, {"frequency_cm-1": 675, "symmetry": "Bu", "relative_intensity": null, "raman_active": false, "kinetic_energy": "O 84%, Cu 16%", "motion": "stretches Cu–O"}]}, "structure": {"origin_choice": 2, "cell": {"a": 6.27, "c": 9.456}, "sites": [["Ba", "4a", 0, 0.25, 0.125], ["Cu", "8d", 0, 0, 0.5], ["O", "16f", 0.1462, 0.0058, 0.6682]], "relaxed_in": "r²SCAN", "starting_structure": "a calculated one, made by putting other elements into a structure from the Materials Project or the Crystallography Open Database and relaxing it with the learned potential PET-OMat"}, "ground_state": {"method": "r²SCAN", "program": "dft", "energy_above_hull_meV_per_atom": 42, "magnetic_order": "none"}, "notes_on_the_results": {"notes": ["The Born charges, as means over directions and each element's atoms, are 2.79 for Ba, 1.68 for Cu and −1.54 for O. A line's dipole needn't follow from the mean Born charges, since their principal values run from 0.25 to 3.02 for Cu and from −2.57 to −0.91 for O.", "The remaining notes are on the crystal's structure and ground state.", "The crystal lies 42 meV per atom above another structure of this formula, one from our own calculations in space group Cmmm."]}, "run_times": {"this_property": ["r²SCAN DFPT Γ-point phonons, permittivity and Born charges with their ground state (14 atoms, 5×5×5 k-mesh, further k-points of its own for the field's response): 47 s on 16 vCPUs (AMD EPYC)."]}}